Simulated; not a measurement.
{"material": "amorphous Ti₀.₆Zr₀.₄O₂ on GaN", "family": "amorphous insulators on GaN and silicon carbide", "design": {"channel": "GaN", "host": "Ti", "guest": "Zr", "share": 0.4, "nitrogen": 0}, "what": "one periodic stack of amorphous Ti₀.₆Zr₀.₄O₂ and GaN(0001), with two interfaces", "formula": "Ga120Ti21Zr14H18N120O79", "method": "Quenched from the melt with the learned potential PET-MAD, and partly relaxed in r²SCAN with the channel's inner planes held. The barriers use this stack's line-up, HSE06 edges for the channel, and dielectric-dependent PBE0 edges for the vibrating glass. The channel is two mirrored halves, whose backs are capped with hydrogen and face each other across a gap.", "check_against_measurements": {"summary": "Barriers for holes were compared with 18 photoemission values from three groups, mostly of simple oxides on GaN. A change of insulator within one group's values was 0.63 eV off, against 1.03 eV for predicting no change, but among the metal oxides alone it was hardly better than predicting no change. Barriers for electrons failed the same check (1.6 eV off, no better than no change), and oxynitrides, the interface's own dipole and the other properties are unchecked.", "properties": {"barrier for holes": {"bar": "missed, with an error in a change of 0.63 eV, where 0.5 was allowed and predicting no change gives 1.03", "least_change_taken_as_resolved": "0.65 eV"}}, "failed": {"barrier for electrons": "an error in a change of 1.63 eV, against a bar of 0.50 and 1.60 for predicting no change"}}, "known_limit": "Against 12 measured cases on GaN and SiC, ten of this method's conduction edges were within about 0.8 eV, as often high as low. MgO's was about 3 eV too low, and that of an oxide of Al and Ti 1.5 eV too high. So a change in the barrier for electrons between insulators was no better than predicting none.", "caveats": ["By our own rule, a cell is partly crystallised if its cations' strongest Bragg peak is over half a perfect crystal's. Glassy ones have 0.15 to 0.4 of it, and some lie between.", "The hybrid's gaps of these glasses can miss those of real films by about 2 eV either way. Silica's is 9.9 eV against a measured 8.9 (Afanas'ev and Stesmans, 2000), and MgO's barriers on GaN are 2.3 eV for holes and 0.1 for electrons, against a measured 1.2 and 2.8 (Supardan and colleagues, 2019)."], "against_photoemission": "This very pair wasn't compared. In the check's TiO₂ on GaN, the insulator's conduction edge over the channel's valence edge is 0.53 eV above one group's measured value, and the barrier for holes is 0.34 eV above one group's measured value. This design may miss by another amount.", "quench_ps": 13.8, "partly_crystallised": false, "strongest_bragg_peak_of_the_cations": 0.268, "barriers_ev": {"electrons": 0.767, "holes": 1.048}, "r2scan_gap_at_one_k_point_ev": 2.375, "largest_force_left_ev_angstrom": 0.075, "structure_from_learned_potential": {"lattice_angstrom": [[9.567, 5.524, 0.0], [-9.567, 5.524, 0.0], [0.0, 0.0, 45.669]], "sites_fractional": [["Ga", 0.9978, 0.5025, 0.6132], ["Ga", 0.1651, 0.8314, 0.6135], ["Ga", 0.001, 0.9986, 0.6146], ["Ga", 0.1714, 0.3364, 0.6136], ["Ga", 0.3316, 0.6696, 0.6132], ["Ga", 0.3339, 0.1694, 0.6138], ["Ga", 0.5028, 0.4999, 0.6117], ["Ga", 0.6604, 0.8256, 0.6165], ["Ga", 0.5018, 0.0005, 0.6144], ["Ga", 0.6678, 0.3334, 0.6134], ["Ga", 0.8344, 0.6681, 0.6127], ["Ga", 0.8364, 0.1647, 0.6153], ["N", 0.1654, 0.667, 0.5991], ["N", 0.3337, 0.0001, 0.6008], ["N", 0.1665, 0.1672, 0.5999], ["N", 0.3354, 0.5033, 0.6], ["N", 0.5015, 0.8352, 0.6003], ["N", 0.5004, 0.3309, 0.5992], ["N", 0.6678, 0.6677, 0.5994], ["N", 0.8298, 0.9943, 0.6019], ["N", 0.67, 0.1645, 0.6004], ["N", 0.8316, 0.5006, 0.599], ["N", 0.0016, 0.8352, 0.5996], ["N", 0.0014, 0.3345, 0.6014], ["Ga", 0.1666, 0.667, 0.557], ["Ga", 0.3336, 1.0, 0.5578], ["Ga", 0.1666, 0.1664, 0.5574], ["Ga", 0.3334, 0.5006, 0.5572], ["Ga", 0.501, 0.834, 0.5577], ["Ga", 0.5001, 0.3325, 0.557], ["Ga", 0.6672, 0.6676, 0.5572], ["Ga", 0.8323, 0.9987, 0.5585], ["Ga", 0.6672, 0.166, 0.5577], ["Ga", 0.8329, 0.5001, 0.557], ["Ga", 0.0004, 0.8339, 0.5572], ["Ga", 0.9999, 0.3333, 0.5579], ["N", 0.0, 0.5, 0.5435], ["N", 0.1667, 0.8333, 0.5435], ["N", 0.0, 0.0, 0.5435], ["N", 0.1667, 0.3333, 0.5435], ["N", 0.3333, 0.6667, 0.5435], ["N", 0.3333, 0.1667, 0.5435], ["N", 0.5, 0.5, 0.5435], ["N", 0.6667, 0.8333, 0.5435], ["N", 0.5, 0.0, 0.5435], ["N", 0.6667, 0.3333, 0.5435], ["N", 0.8333, 0.6667, 0.5435], ["N", 0.8333, 0.1667, 0.5435], ["Ga", 0.0, 0.5, 0.5006], ["Ga", 0.1667, 0.8333, 0.5006], ["Ga", 0.0, 0.0, 0.5006], ["Ga", 0.1667, 0.3333, 0.5006], ["Ga", 0.3333, 0.6667, 0.5006], ["Ga", 0.3333, 0.1667, 0.5006], ["Ga", 0.5, 0.5, 0.5006], ["Ga", 0.6667, 0.8333, 0.5006], ["Ga", 0.5, 0.0, 0.5006], ["Ga", 0.6667, 0.3333, 0.5006], ["Ga", 0.8333, 0.6667, 0.5006], ["Ga", 0.8333, 0.1667, 0.5006], ["N", 0.1667, 0.6667, 0.4866], ["N", 0.3333, 1.0, 0.4866], ["N", 0.1667, 0.1667, 0.4866], ["N", 0.3333, 0.5, 0.4866], ["N", 0.5, 0.8333, 0.4866], ["N", 0.5, 0.3333, 0.4866], ["N", 0.6667, 0.6667, 0.4866], ["N", 0.8333, 1.0, 0.4866], ["N", 0.6667, 0.1667, 0.4866], ["N", 0.8333, 0.5, 0.4866], ["N", 0.0, 0.8333, 0.4866], ["N", 1.0, 0.3333, 0.4866], ["Ga", 0.1667, 0.6667, 0.4438], ["Ga", 0.3333, 1.0, 0.4438], ["Ga", 0.1667, 0.1667, 0.4438], ["Ga", 0.3333, 0.5, 0.4438], ["Ga", 0.5, 0.8333, 0.4438], ["Ga", 0.5, 0.3333, 0.4438], ["Ga", 0.6667, 0.6667, 0.4438], ["Ga", 0.8333, 1.0, 0.4438], ["Ga", 0.6667, 0.1667, 0.4438], ["Ga", 0.8333, 0.5, 0.4438], ["Ga", 0.0, 0.8333, 0.4438], ["Ga", 1.0, 0.3333, 0.4438], ["N", 0.0, 0.5, 0.4297], ["N", 0.1667, 0.8333, 0.4297], ["N", 0.0, 0.0, 0.4297], ["N", 0.1667, 0.3333, 0.4297], ["N", 0.3333, 0.6667, 0.4297], ["N", 0.3333, 0.1667, 0.4297], ["N", 0.5, 0.5, 0.4297], ["N", 0.6667, 0.8333, 0.4297], ["N", 0.5, 0.0, 0.4297], ["N", 0.6667, 0.3333, 0.4297], ["N", 0.8333, 0.6667, 0.4297], ["N", 0.8333, 0.1667, 0.4297], ["Ga", 0.0, 0.5, 0.3869], ["Ga", 0.1667, 0.8333, 0.3869], ["Ga", 0.0, 0.0, 0.3869], ["Ga", 0.1667, 0.3333, 0.3869], ["Ga", 0.3333, 0.6667, 0.3869], ["Ga", 0.3333, 0.1667, 0.3869], ["Ga", 0.5, 0.5, 0.3869], ["Ga", 0.6667, 0.8333, 0.3869], ["Ga", 0.5, 0.0, 0.3869], ["Ga", 0.6667, 0.3333, 0.3869], ["Ga", 0.8333, 0.6667, 0.3869], ["Ga", 0.8333, 0.1667, 0.3869], ["N", 0.1667, 0.6667, 0.3729], ["N", 0.3333, 1.0, 0.3729], ["N", 0.1667, 0.1667, 0.3729], ["N", 0.3333, 0.5, 0.3729], ["N", 0.5, 0.8333, 0.3729], ["N", 0.5, 0.3333, 0.3729], ["N", 0.6667, 0.6667, 0.3729], ["N", 0.8333, 1.0, 0.3729], ["N", 0.6667, 0.1667, 0.3729], ["N", 0.8333, 0.5, 0.3729], ["N", 0.0, 0.8333, 0.3729], ["N", 1.0, 0.3333, 0.3729], ["H", 0.3333, 1.0, 0.3505], ["H", 0.1667, 0.1667, 0.3505], ["H", 0.3333, 0.5, 0.3505], ["H", 0.5, 0.8333, 0.3505], ["H", 0.6667, 0.6667, 0.3505], ["H", 0.6667, 0.1667, 0.3505], ["H", 0.8333, 0.5, 0.3505], ["H", 0.0, 0.8333, 0.3505], ["H", 1.0, 0.3333, 0.3505], ["Ga", 0.0048, 0.5006, 0.0011], ["Ga", 0.1642, 0.831, 0.0005], ["Ga", 0.0012, 0.9991, 0.0001], ["Ga", 0.1678, 0.3329, 0.0011], ["Ga", 0.334, 0.6701, 0.9987], ["Ga", 0.3301, 0.1643, 0.0005], ["Ga", 0.4989, 0.498, 0.0004], ["Ga", 0.661, 0.8322, 0.9972], ["Ga", 0.5007, 0.002, 0.0005], ["Ga", 0.6654, 0.3321, 0.003], ["Ga", 0.8329, 0.6675, 0.0005], ["Ga", 0.8354, 0.169, 0.9999], ["N", 0.1696, 0.6684, 0.0148], ["N", 0.332, 0.9974, 0.0137], ["N", 0.1645, 0.1648, 0.0148], ["N", 0.3348, 0.5039, 0.0133], ["N", 0.5003, 0.8343, 0.0136], ["N", 0.4976, 0.3328, 0.0153], ["N", 0.6653, 0.6688, 0.0132], ["N", 0.8303, 0.9969, 0.0119], ["N", 0.6675, 0.165, 0.015], ["N", 0.8359, 0.5015, 0.0136], ["N", 0.9991, 0.8322, 0.0149], ["N", 0.0005, 0.3328, 0.0152], ["Ga", 0.1677, 0.6672, 0.057], ["Ga", 0.3332, 0.9995, 0.0567], ["Ga", 0.1663, 0.1662, 0.057], ["Ga", 0.3336, 0.5011, 0.0564], ["Ga", 0.5003, 0.8331, 0.0564], ["Ga", 0.4992, 0.3333, 0.0573], ["Ga", 0.6665, 0.6675, 0.0563], ["Ga", 0.8325, 0.9991, 0.0558], ["Ga", 0.667, 0.1659, 0.0573], ["Ga", 0.8344, 0.5008, 0.0568], ["Ga", 0.0002, 0.8333, 0.0571], ["Ga", 1.0, 0.3331, 0.0572], ["N", 0.0, 0.5, 0.0709], ["N", 0.1667, 0.8333, 0.0709], ["N", 0.0, 0.0, 0.0709], ["N", 0.1667, 0.3333, 0.0709], ["N", 0.3333, 0.6667, 0.0709], ["N", 0.3333, 0.1667, 0.0709], ["N", 0.5, 0.5, 0.0709], ["N", 0.6667, 0.8333, 0.0709], ["N", 0.5, 0.0, 0.0709], ["N", 0.6667, 0.3333, 0.0709], ["N", 0.8333, 0.6667, 0.0709], ["N", 0.8333, 0.1667, 0.0709], ["Ga", 0.0, 0.5, 0.1137], ["Ga", 0.1667, 0.8333, 0.1137], ["Ga", 0.0, 0.0, 0.1137], ["Ga", 0.1667, 0.3333, 0.1137], ["Ga", 0.3333, 0.6667, 0.1137], ["Ga", 0.3333, 0.1667, 0.1137], ["Ga", 0.5, 0.5, 0.1137], ["Ga", 0.6667, 0.8333, 0.1137], ["Ga", 0.5, 0.0, 0.1137], ["Ga", 0.6667, 0.3333, 0.1137], ["Ga", 0.8333, 0.6667, 0.1137], ["Ga", 0.8333, 0.1667, 0.1137], ["N", 0.1667, 0.6667, 0.1278], ["N", 0.3333, 1.0, 0.1278], ["N", 0.1667, 0.1667, 0.1278], ["N", 0.3333, 0.5, 0.1278], ["N", 0.5, 0.8333, 0.1278], ["N", 0.5, 0.3333, 0.1278], ["N", 0.6667, 0.6667, 0.1278], ["N", 0.8333, 1.0, 0.1278], ["N", 0.6667, 0.1667, 0.1278], ["N", 0.8333, 0.5, 0.1278], ["N", 0.0, 0.8333, 0.1278], ["N", 1.0, 0.3333, 0.1278], ["Ga", 0.1667, 0.6667, 0.1706], ["Ga", 0.3333, 1.0, 0.1706], ["Ga", 0.1667, 0.1667, 0.1706], ["Ga", 0.3333, 0.5, 0.1706], ["Ga", 0.5, 0.8333, 0.1706], ["Ga", 0.5, 0.3333, 0.1706], ["Ga", 0.6667, 0.6667, 0.1706], ["Ga", 0.8333, 1.0, 0.1706], ["Ga", 0.6667, 0.1667, 0.1706], ["Ga", 0.8333, 0.5, 0.1706], ["Ga", 0.0, 0.8333, 0.1706], ["Ga", 1.0, 0.3333, 0.1706], ["N", 0.0, 0.5, 0.1846], ["N", 0.1667, 0.8333, 0.1846], ["N", 0.0, 0.0, 0.1846], ["N", 0.1667, 0.3333, 0.1846], ["N", 0.3333, 0.6667, 0.1846], ["N", 0.3333, 0.1667, 0.1846], ["N", 0.5, 0.5, 0.1846], ["N", 0.6667, 0.8333, 0.1846], ["N", 0.5, 0.0, 0.1846], ["N", 0.6667, 0.3333, 0.1846], ["N", 0.8333, 0.6667, 0.1846], ["N", 0.8333, 0.1667, 0.1846], ["Ga", 0.0, 0.5, 0.2275], ["Ga", 0.1667, 0.8333, 0.2275], ["Ga", 0.0, 0.0, 0.2275], ["Ga", 0.1667, 0.3333, 0.2275], ["Ga", 0.3333, 0.6667, 0.2275], ["Ga", 0.3333, 0.1667, 0.2275], ["Ga", 0.5, 0.5, 0.2275], ["Ga", 0.6667, 0.8333, 0.2275], ["Ga", 0.5, 0.0, 0.2275], ["Ga", 0.6667, 0.3333, 0.2275], ["Ga", 0.8333, 0.6667, 0.2275], ["Ga", 0.8333, 0.1667, 0.2275], ["N", 0.1667, 0.6667, 0.2415], ["N", 0.3333, 1.0, 0.2415], ["N", 0.1667, 0.1667, 0.2415], ["N", 0.3333, 0.5, 0.2415], ["N", 0.5, 0.8333, 0.2415], ["N", 0.5, 0.3333, 0.2415], ["N", 0.6667, 0.6667, 0.2415], ["N", 0.8333, 1.0, 0.2415], ["N", 0.6667, 0.1667, 0.2415], ["N", 0.8333, 0.5, 0.2415], ["N", 0.0, 0.8333, 0.2415], ["N", 1.0, 0.3333, 0.2415], ["H", 0.3333, 1.0, 0.2638], ["H", 0.1667, 0.1667, 0.2638], ["H", 0.3333, 0.5, 0.2638], ["H", 0.5, 0.8333, 0.2638], ["H", 0.6667, 0.6667, 0.2638], ["H", 0.6667, 0.1667, 0.2638], ["H", 0.8333, 0.5, 0.2638], ["H", 0.0, 0.8333, 0.2638], ["H", 1.0, 0.3333, 0.2638], ["Ti", 0.1897, 0.2029, 0.7456], ["O", 0.8456, 0.6908, 0.6529], ["O", 0.0441, 0.6888, 0.9099], ["O", 0.0108, 0.0186, 0.6548], ["O", 0.909, 0.3161, 0.8716], ["Ti", 0.6624, 0.0173, 0.875], ["Ti", 0.691, 0.2118, 0.936], ["O", 0.124, 0.5086, 0.9101], ["O", 0.3472, 0.2899, 0.9041], ["O", 0.7378, 0.5215, 0.8074], ["O", 0.56, 0.6168, 0.8919], ["O", 0.2074, 0.6123, 0.8], ["Zr", 0.028, 0.3233, 0.9355], ["O", 0.0609, 0.7459, 0.7986], ["O", 0.7482, 0.9358, 0.7724], ["O", 0.8376, 0.7983, 0.9112], ["Zr", 0.0116, 0.2246, 0.8573], ["O", 0.2243, 0.2455, 0.7041], ["O", 0.0667, 0.6283, 0.7085], ["O", 0.6372, 0.9049, 0.8346], ["O", 0.0226, 0.802, 0.8537], ["O", 0.837, 0.0259, 0.8692], ["O", 0.7008, 0.764, 0.7105], ["O", 0.6162, 0.8053, 0.9546], ["O", 0.5428, 0.8357, 0.8874], ["Ti", 0.9071, 0.4877, 0.726], ["O", 0.6914, 0.3231, 0.6522], ["O", 0.4368, 0.8072, 0.712], ["O", 0.0081, 0.9703, 0.9603], ["O", 0.337, 0.9174, 0.7682], ["O", 0.163, 0.8455, 0.6549], ["Ti", 0.9935, 0.8301, 0.9398], ["Zr", 0.1949, 0.8329, 0.8785], ["Ti", 0.541, 0.3094, 0.7305], ["O", 0.6601, 0.4853, 0.9144], ["Ti", 0.9494, 0.4804, 0.8893], ["O", 0.6965, 0.1468, 0.7933], ["Zr", 0.9192, 0.8868, 0.8725], ["O", 0.5287, 0.3446, 0.86], ["O", 0.3125, 0.0543, 0.8732], ["Ti", 0.1947, 0.1382, 0.8936], ["O", 0.531, 0.177, 0.7028], ["Ti", 0.4594, 0.1616, 0.8473], ["O", 0.5566, 0.2037, 0.9137], ["O", 0.9659, 0.0807, 0.7194], ["Ti", 0.2408, 0.6011, 0.8382], ["O", 0.0844, 0.5973, 0.8584], ["O", 0.3421, 0.7143, 0.9581], ["Ti", 0.166, 0.6612, 0.9368], ["Ti", 0.4512, 0.724, 0.6792], ["Ti", 0.3288, 0.0079, 0.6695], ["O", 0.8477, 0.1954, 0.9599], ["Ti", 0.4943, 0.8705, 0.9341], ["O", 0.1354, 0.3047, 0.7658], ["Zr", 0.7043, 0.3402, 0.79], ["O", 0.1466, 0.4036, 0.8345], ["O", 0.5892, 0.1139, 0.8554], ["O", 0.9629, 0.4375, 0.7592], ["O", 0.8954, 0.4176, 0.8134], ["O", 0.5232, 0.0056, 0.9596], ["Ti", 0.7508, 0.0327, 0.8049], ["O", 0.0742, 0.2188, 0.9021], ["Ti", 0.3602, 0.1086, 0.7803], ["O", 0.8271, 0.6861, 0.9598], ["Zr", 0.9155, 0.6058, 0.8279], ["O", 0.9983, 0.5459, 0.6518], ["Zr", 0.655, 0.6574, 0.9335], ["O", 0.6673, 0.0456, 0.9146], ["O", 0.3032, 0.0134, 0.8159], ["O", 0.8555, 0.1638, 0.6569], ["O", 0.1927, 0.3318, 0.6541], ["O", 0.3338, 0.1646, 0.9612], ["Zr", 0.6826, 0.618, 0.6824], ["O", 0.3866, 0.2824, 0.753], ["O", 0.0547, 0.5116, 0.9621], ["O", 0.7137, 0.4176, 0.7475], ["O", 0.5036, 0.2429, 0.8076], ["O", 0.1263, 0.7946, 0.9603], ["O", 0.8515, 0.3658, 0.9213], ["O", 0.333, 0.1641, 0.6549], ["O", 0.5248, 0.1596, 0.7571], ["Zr", 0.0321, 0.1672, 0.6784], ["O", 0.8597, 0.3383, 0.7038], ["Zr", 0.4788, 0.306, 0.9368], ["O", 0.3262, 0.6975, 0.6525], ["Ti", 0.5751, 0.7354, 0.8583], ["O", 0.644, 0.3076, 0.9636], ["O", 0.3855, 0.5445, 0.6922], ["Zr", 0.7051, 0.1985, 0.6796], ["O", 0.5311, 0.425, 0.7027], ["O", 0.8224, 0.5226, 0.869], ["O", 0.6145, 0.7726, 0.656], ["O", 0.4144, 0.6166, 0.8421], ["O", 0.5146, 0.4826, 0.6514], ["Ti", 0.0028, 0.6708, 0.6754], ["Ti", 0.2412, 0.8259, 0.8029], ["O", 0.8307, 0.5856, 0.701], ["Zr", 0.7674, 0.9461, 0.7298], ["O", 0.7398, 0.7175, 0.853], ["Ti", 0.6471, 0.5111, 0.876], ["O", 0.178, 0.0604, 0.7666], ["O", 0.1649, 0.3286, 0.9615], ["O", 0.6688, 0.0434, 0.7152], ["O", 0.3222, 0.8216, 0.9121], ["O", 0.9338, 0.1736, 0.8137], ["O", 0.0968, 0.9476, 0.9051], ["O", 0.5164, 0.4945, 0.9599], ["Ti", 0.3633, 0.3849, 0.6787], ["O", 0.2909, 0.9635, 0.7067], ["Zr", 0.049, 0.3879, 0.7924], ["Zr", 0.4559, 0.9815, 0.7292], ["O", 0.4944, 0.0126, 0.6557], ["O", 0.2988, 0.8036, 0.8417], ["O", 0.0972, 0.0926, 0.858]]}, "structure_after_r2scan": {"lattice_angstrom": [[9.567, 5.524, 0.0], [-9.567, 5.524, 0.0], [0.0, 0.0, 45.669]], "sites_fractional": [["Ga", 0.9992, 0.503, 0.6135], ["Ga", 0.1657, 0.8332, 0.6135], ["Ga", 0.001, 0.9997, 0.6141], ["Ga", 0.1701, 0.3358, 0.6141], ["Ga", 0.3333, 0.6712, 0.6146], ["Ga", 0.3332, 0.1701, 0.6143], ["Ga", 0.5003, 0.5002, 0.6115], ["Ga", 0.6613, 0.8262, 0.6166], ["Ga", 0.5023, 0.0018, 0.6141], ["Ga", 0.6686, 0.3357, 0.614], ["Ga", 0.8368, 0.6696, 0.6124], ["Ga", 0.8352, 0.1645, 0.6149], ["N", 0.1675, 0.6685, 0.5997], ["N", 0.3342, 0.0017, 0.6008], ["N", 0.1671, 0.1684, 0.5998], ["N", 0.3333, 0.5041, 0.6002], ["N", 0.5019, 0.8357, 0.6006], ["N", 0.5003, 0.3321, 0.5996], ["N", 0.6681, 0.6673, 0.5997], ["N", 0.8295, 0.9948, 0.6015], ["N", 0.67, 0.1671, 0.6006], ["N", 0.8335, 0.5015, 0.5992], ["N", 0.003, 0.8366, 0.5994], ["N", 0.0012, 0.3347, 0.6014], ["Ga", 0.1671, 0.6671, 0.5574], ["Ga", 0.3336, 0.0004, 0.5578], ["Ga", 0.1669, 0.1668, 0.5575], ["Ga", 0.3328, 0.5007, 0.5574], ["Ga", 0.5008, 0.8338, 0.5579], ["Ga", 0.5001, 0.3326, 0.5572], ["Ga", 0.6673, 0.6676, 0.5573], ["Ga", 0.8321, 0.9986, 0.5583], ["Ga", 0.6673, 0.1666, 0.5578], ["Ga", 0.8332, 0.5001, 0.5571], ["Ga", 0.0007, 0.8342, 0.5571], ["Ga", 0.0001, 0.3334, 0.558], ["N", 0.0, 0.5, 0.5435], ["N", 0.1667, 0.8333, 0.5435], ["N", 0.0, 0.0, 0.5435], ["N", 0.1667, 0.3333, 0.5435], ["N", 0.3333, 0.6667, 0.5435], ["N", 0.3333, 0.1667, 0.5435], ["N", 0.5, 0.5, 0.5435], ["N", 0.6667, 0.8333, 0.5435], ["N", 0.5, 0.0, 0.5435], ["N", 0.6667, 0.3333, 0.5435], ["N", 0.8333, 0.6667, 0.5435], ["N", 0.8333, 0.1667, 0.5435], ["Ga", 0.0, 0.5, 0.5006], ["Ga", 0.1667, 0.8333, 0.5006], ["Ga", 0.0, 0.0, 0.5006], ["Ga", 0.1667, 0.3333, 0.5006], ["Ga", 0.3333, 0.6667, 0.5006], ["Ga", 0.3333, 0.1667, 0.5006], ["Ga", 0.5, 0.5, 0.5006], ["Ga", 0.6667, 0.8333, 0.5006], ["Ga", 0.5, 0.0, 0.5006], ["Ga", 0.6667, 0.3333, 0.5006], ["Ga", 0.8333, 0.6667, 0.5006], ["Ga", 0.8333, 0.1667, 0.5006], ["N", 0.1667, 0.6667, 0.4866], ["N", 0.3333, 1.0, 0.4866], ["N", 0.1667, 0.1667, 0.4866], ["N", 0.3333, 0.5, 0.4866], ["N", 0.5, 0.8333, 0.4866], ["N", 0.5, 0.3333, 0.4866], ["N", 0.6667, 0.6667, 0.4866], ["N", 0.8333, 1.0, 0.4866], ["N", 0.6667, 0.1667, 0.4866], ["N", 0.8333, 0.5, 0.4866], ["N", 0.0, 0.8333, 0.4866], ["N", 1.0, 0.3333, 0.4866], ["Ga", 0.1667, 0.6667, 0.4438], ["Ga", 0.3333, 1.0, 0.4438], ["Ga", 0.1667, 0.1667, 0.4438], ["Ga", 0.3333, 0.5, 0.4438], ["Ga", 0.5, 0.8333, 0.4438], ["Ga", 0.5, 0.3333, 0.4438], ["Ga", 0.6667, 0.6667, 0.4438], ["Ga", 0.8333, 1.0, 0.4438], ["Ga", 0.6667, 0.1667, 0.4438], ["Ga", 0.8333, 0.5, 0.4438], ["Ga", 0.0, 0.8333, 0.4438], ["Ga", 1.0, 0.3333, 0.4438], ["N", 0.0, 0.5, 0.4297], ["N", 0.1667, 0.8333, 0.4297], ["N", 0.0, 0.0, 0.4297], ["N", 0.1667, 0.3333, 0.4297], ["N", 0.3333, 0.6667, 0.4297], ["N", 0.3333, 0.1667, 0.4297], ["N", 0.5, 0.5, 0.4297], ["N", 0.6667, 0.8333, 0.4297], ["N", 0.5, 0.0, 0.4297], ["N", 0.6667, 0.3333, 0.4297], ["N", 0.8333, 0.6667, 0.4297], ["N", 0.8333, 0.1667, 0.4297], ["Ga", 0.0, 0.5, 0.3869], ["Ga", 0.1667, 0.8333, 0.3869], ["Ga", 0.0, 0.0, 0.3869], ["Ga", 0.1667, 0.3333, 0.3869], ["Ga", 0.3333, 0.6667, 0.3869], ["Ga", 0.3333, 0.1667, 0.3869], ["Ga", 0.5, 0.5, 0.3869], ["Ga", 0.6667, 0.8333, 0.3869], ["Ga", 0.5, 0.0, 0.3869], ["Ga", 0.6667, 0.3333, 0.3869], ["Ga", 0.8333, 0.6667, 0.3869], ["Ga", 0.8333, 0.1667, 0.3869], ["N", 0.1667, 0.6667, 0.3729], ["N", 0.3333, 1.0, 0.3729], ["N", 0.1667, 0.1667, 0.3729], ["N", 0.3333, 0.5, 0.3729], ["N", 0.5, 0.8333, 0.3729], ["N", 0.5, 0.3333, 0.3729], ["N", 0.6667, 0.6667, 0.3729], ["N", 0.8333, 1.0, 0.3729], ["N", 0.6667, 0.1667, 0.3729], ["N", 0.8333, 0.5, 0.3729], ["N", 0.0, 0.8333, 0.3729], ["N", 1.0, 0.3333, 0.3729], ["H", 0.3333, 1.0, 0.3505], ["H", 0.1667, 0.1667, 0.3505], ["H", 0.3333, 0.5, 0.3505], ["H", 0.5, 0.8333, 0.3505], ["H", 0.6667, 0.6667, 0.3505], ["H", 0.6667, 0.1667, 0.3505], ["H", 0.8333, 0.5, 0.3505], ["H", 0.0, 0.8333, 0.3505], ["H", 1.0, 0.3333, 0.3505], ["Ga", 0.0039, 0.4996, 0.0012], ["Ga", 0.1628, 0.8296, 0.0008], ["Ga", 0.0007, 0.9982, 0.0], ["Ga", 0.1666, 0.332, 0.001], ["Ga", 0.333, 0.6696, 0.9991], ["Ga", 0.3297, 0.1635, 0.0008], ["Ga", 0.4984, 0.4972, 0.0003], ["Ga", 0.6598, 0.8306, 0.9971], ["Ga", 0.5, 0.0009, 0.0008], ["Ga", 0.6649, 0.3311, 0.0028], ["Ga", 0.832, 0.667, 0.0005], ["Ga", 0.8345, 0.1679, 0.9997], ["N", 0.1687, 0.6674, 0.015], ["N", 0.3312, 0.9962, 0.0138], ["N", 0.164, 0.1642, 0.0148], ["N", 0.3341, 0.503, 0.0132], ["N", 0.4999, 0.8336, 0.0138], ["N", 0.4975, 0.3322, 0.0152], ["N", 0.6644, 0.6678, 0.0133], ["N", 0.8297, 0.996, 0.0118], ["N", 0.6674, 0.1645, 0.015], ["N", 0.835, 0.5009, 0.0135], ["N", 0.9982, 0.8314, 0.015], ["N", 0.9995, 0.3317, 0.0151], ["Ga", 0.1675, 0.6671, 0.0571], ["Ga", 0.333, 0.9993, 0.0567], ["Ga", 0.1662, 0.1662, 0.057], ["Ga", 0.3335, 0.5009, 0.0564], ["Ga", 0.5003, 0.8331, 0.0565], ["Ga", 0.4992, 0.3333, 0.0573], ["Ga", 0.6663, 0.6675, 0.0563], ["Ga", 0.8324, 0.999, 0.0558], ["Ga", 0.667, 0.1659, 0.0572], ["Ga", 0.8342, 0.5008, 0.0568], ["Ga", 1.0, 0.8332, 0.0571], ["Ga", 0.9998, 0.3329, 0.0571], ["N", 0.0, 0.5, 0.0709], ["N", 0.1667, 0.8333, 0.0709], ["N", 0.0, 0.0, 0.0709], ["N", 0.1667, 0.3333, 0.0709], ["N", 0.3333, 0.6667, 0.0709], ["N", 0.3333, 0.1667, 0.0709], ["N", 0.5, 0.5, 0.0709], ["N", 0.6667, 0.8333, 0.0709], ["N", 0.5, 0.0, 0.0709], ["N", 0.6667, 0.3333, 0.0709], ["N", 0.8333, 0.6667, 0.0709], ["N", 0.8333, 0.1667, 0.0709], ["Ga", 0.0, 0.5, 0.1137], ["Ga", 0.1667, 0.8333, 0.1137], ["Ga", 0.0, 0.0, 0.1137], ["Ga", 0.1667, 0.3333, 0.1137], ["Ga", 0.3333, 0.6667, 0.1137], ["Ga", 0.3333, 0.1667, 0.1137], ["Ga", 0.5, 0.5, 0.1137], ["Ga", 0.6667, 0.8333, 0.1137], ["Ga", 0.5, 0.0, 0.1137], ["Ga", 0.6667, 0.3333, 0.1137], ["Ga", 0.8333, 0.6667, 0.1137], ["Ga", 0.8333, 0.1667, 0.1137], ["N", 0.1667, 0.6667, 0.1278], ["N", 0.3333, 1.0, 0.1278], ["N", 0.1667, 0.1667, 0.1278], ["N", 0.3333, 0.5, 0.1278], ["N", 0.5, 0.8333, 0.1278], ["N", 0.5, 0.3333, 0.1278], ["N", 0.6667, 0.6667, 0.1278], ["N", 0.8333, 1.0, 0.1278], ["N", 0.6667, 0.1667, 0.1278], ["N", 0.8333, 0.5, 0.1278], ["N", 0.0, 0.8333, 0.1278], ["N", 1.0, 0.3333, 0.1278], ["Ga", 0.1667, 0.6667, 0.1706], ["Ga", 0.3333, 1.0, 0.1706], ["Ga", 0.1667, 0.1667, 0.1706], ["Ga", 0.3333, 0.5, 0.1706], ["Ga", 0.5, 0.8333, 0.1706], ["Ga", 0.5, 0.3333, 0.1706], ["Ga", 0.6667, 0.6667, 0.1706], ["Ga", 0.8333, 1.0, 0.1706], ["Ga", 0.6667, 0.1667, 0.1706], ["Ga", 0.8333, 0.5, 0.1706], ["Ga", 0.0, 0.8333, 0.1706], ["Ga", 1.0, 0.3333, 0.1706], ["N", 0.0, 0.5, 0.1846], ["N", 0.1667, 0.8333, 0.1846], ["N", 0.0, 0.0, 0.1846], ["N", 0.1667, 0.3333, 0.1846], ["N", 0.3333, 0.6667, 0.1846], ["N", 0.3333, 0.1667, 0.1846], ["N", 0.5, 0.5, 0.1846], ["N", 0.6667, 0.8333, 0.1846], ["N", 0.5, 0.0, 0.1846], ["N", 0.6667, 0.3333, 0.1846], ["N", 0.8333, 0.6667, 0.1846], ["N", 0.8333, 0.1667, 0.1846], ["Ga", 0.0, 0.5, 0.2275], ["Ga", 0.1667, 0.8333, 0.2275], ["Ga", 0.0, 0.0, 0.2275], ["Ga", 0.1667, 0.3333, 0.2275], ["Ga", 0.3333, 0.6667, 0.2275], ["Ga", 0.3333, 0.1667, 0.2275], ["Ga", 0.5, 0.5, 0.2275], ["Ga", 0.6667, 0.8333, 0.2275], ["Ga", 0.5, 0.0, 0.2275], ["Ga", 0.6667, 0.3333, 0.2275], ["Ga", 0.8333, 0.6667, 0.2275], ["Ga", 0.8333, 0.1667, 0.2275], ["N", 0.1667, 0.6667, 0.2415], ["N", 0.3333, 1.0, 0.2415], ["N", 0.1667, 0.1667, 0.2415], ["N", 0.3333, 0.5, 0.2415], ["N", 0.5, 0.8333, 0.2415], ["N", 0.5, 0.3333, 0.2415], ["N", 0.6667, 0.6667, 0.2415], ["N", 0.8333, 1.0, 0.2415], ["N", 0.6667, 0.1667, 0.2415], ["N", 0.8333, 0.5, 0.2415], ["N", 0.0, 0.8333, 0.2415], ["N", 1.0, 0.3333, 0.2415], ["H", 0.3333, 1.0, 0.2638], ["H", 0.1667, 0.1667, 0.2638], ["H", 0.3333, 0.5, 0.2638], ["H", 0.5, 0.8333, 0.2638], ["H", 0.6667, 0.6667, 0.2638], ["H", 0.6667, 0.1667, 0.2638], ["H", 0.8333, 0.5, 0.2638], ["H", 0.0, 0.8333, 0.2638], ["H", 1.0, 0.3333, 0.2638], ["Ti", 0.2265, 0.2408, 0.7475], ["O", 0.8527, 0.6891, 0.6524], ["O", 0.0445, 0.6888, 0.9102], ["O", 0.0065, 0.0162, 0.6539], ["O", 0.9116, 0.3168, 0.8717], ["Ti", 0.6578, 0.009, 0.8748], ["Ti", 0.6895, 0.2081, 0.936], ["O", 0.1238, 0.5081, 0.9108], ["O", 0.3455, 0.2878, 0.9045], ["O", 0.7437, 0.5268, 0.8058], ["O", 0.5621, 0.6149, 0.8914], ["O", 0.2061, 0.6088, 0.8001], ["Zr", 0.0265, 0.3197, 0.9351], ["O", 0.0677, 0.7474, 0.7991], ["O", 0.7259, 0.9316, 0.7699], ["O", 0.8371, 0.7946, 0.9111], ["Zr", 0.0077, 0.2195, 0.857], ["O", 0.2068, 0.2367, 0.7061], ["O", 0.0673, 0.6282, 0.7099], ["O", 0.6388, 0.9019, 0.8339], ["O", 0.0244, 0.8025, 0.8541], ["O", 0.8343, 0.0225, 0.87], ["O", 0.666, 0.7274, 0.7093], ["O", 0.6131, 0.8008, 0.9549], ["O", 0.5384, 0.8276, 0.8864], ["Ti", 0.9046, 0.4856, 0.7254], ["O", 0.6865, 0.3356, 0.6533], ["O", 0.4804, 0.8203, 0.7139], ["O", 0.0078, 0.9691, 0.9604], ["O", 0.3484, 0.9186, 0.7693], ["O", 0.1668, 0.8458, 0.6548], ["Ti", 0.9927, 0.829, 0.9397], ["Zr", 0.195, 0.8299, 0.8785], ["Ti", 0.5438, 0.3186, 0.7294], ["O", 0.6597, 0.4828, 0.9148], ["Ti", 0.9503, 0.4797, 0.8895], ["O", 0.6878, 0.1464, 0.7946], ["Zr", 0.918, 0.8849, 0.8725], ["O", 0.5299, 0.3417, 0.8608], ["O", 0.3109, 0.0525, 0.8731], ["Ti", 0.1964, 0.1358, 0.8927], ["O", 0.5199, 0.1746, 0.702], ["Ti", 0.4614, 0.1601, 0.8474], ["O", 0.5523, 0.1982, 0.9141], ["O", 0.9098, 0.0397, 0.713], ["Ti", 0.2413, 0.5968, 0.8383], ["O", 0.0871, 0.5993, 0.8591], ["O", 0.3385, 0.7116, 0.9587], ["Ti", 0.1637, 0.659, 0.9375], ["Ti", 0.4614, 0.7132, 0.6812], ["Ti", 0.3312, 0.0095, 0.6694], ["O", 0.8456, 0.1911, 0.9596], ["Ti", 0.491, 0.869, 0.9343], ["O", 0.1437, 0.3231, 0.7657], ["Zr", 0.7198, 0.3505, 0.7884], ["O", 0.142, 0.3992, 0.8346], ["O", 0.5866, 0.108, 0.8561], ["O", 0.9291, 0.4154, 0.7616], ["O", 0.8964, 0.4212, 0.8155], ["O", 0.5216, 0.0034, 0.9601], ["Ti", 0.7434, 0.0298, 0.8032], ["O", 0.0749, 0.2185, 0.9014], ["Ti", 0.3703, 0.1068, 0.7832], ["O", 0.8255, 0.6854, 0.9599], ["Zr", 0.9163, 0.6098, 0.8283], ["O", 0.0049, 0.5436, 0.6526], ["Zr", 0.6541, 0.6556, 0.9335], ["O", 0.6597, 0.0373, 0.9146], ["O", 0.3117, 0.0074, 0.8175], ["O", 0.8447, 0.1616, 0.6562], ["O", 0.1852, 0.327, 0.6547], ["O", 0.3341, 0.163, 0.9615], ["Zr", 0.681, 0.6063, 0.68], ["O", 0.4132, 0.3329, 0.7526], ["O", 0.0506, 0.5088, 0.9622], ["O", 0.7143, 0.4259, 0.7459], ["O", 0.5099, 0.2451, 0.8081], ["O", 0.1233, 0.7919, 0.9608], ["O", 0.8492, 0.3615, 0.921], ["O", 0.3294, 0.1646, 0.6554], ["O", 0.5202, 0.1665, 0.7559], ["Zr", 0.0131, 0.1541, 0.679], ["O", 0.8625, 0.3414, 0.7026], ["Zr", 0.4776, 0.3032, 0.9369], ["O", 0.3413, 0.7017, 0.6544], ["Ti", 0.5753, 0.7304, 0.8572], ["O", 0.6444, 0.3059, 0.9635], ["O", 0.3648, 0.531, 0.6953], ["Zr", 0.7, 0.2019, 0.6791], ["O", 0.5263, 0.417, 0.6993], ["O", 0.8245, 0.5238, 0.8692], ["O", 0.6216, 0.7736, 0.6562], ["O", 0.4144, 0.61, 0.8411], ["O", 0.4979, 0.4891, 0.6514], ["Ti", 0.0061, 0.6691, 0.6755], ["Ti", 0.2466, 0.8184, 0.8029], ["O", 0.8322, 0.5799, 0.7], ["Zr", 0.7182, 0.9165, 0.7268], ["O", 0.7426, 0.7164, 0.8525], ["Ti", 0.6482, 0.5083, 0.8764], ["O", 0.2083, 0.091, 0.7679], ["O", 0.1612, 0.3252, 0.9615], ["O", 0.668, 0.0653, 0.7162], ["O", 0.322, 0.822, 0.9126], ["O", 0.9279, 0.1708, 0.8129], ["O", 0.0958, 0.9468, 0.9052], ["O", 0.5159, 0.4925, 0.9599], ["Ti", 0.3489, 0.3795, 0.6789], ["O", 0.2907, 0.9475, 0.7061], ["Zr", 0.0428, 0.3834, 0.793], ["Zr", 0.4595, 0.9888, 0.7291], ["O", 0.4972, 0.0201, 0.6552], ["O", 0.3026, 0.7979, 0.842], ["O", 0.0937, 0.0885, 0.8575]]}, "definitions": "The barrier for holes is the channel's valence edge less the insulator's, and that for electrons is the insulator's conduction edge less the channel's. By our own rule, the glass's valence edge passes over one filled level for every 20 anions, which in oxides usually puts it 0.2 to 0.7 eV under the highest, and with nitrogen can put it further. Its conduction edge passes over up to as many empty levels that are spread over fewer than ten atoms.", "run_times": ["r²SCAN and HSE06 on the channel's crystal (4 atoms): 11 s on 16 vCPUs (Intel Xeon).", "melt, quench and vibrations of the glass with PET-MAD, 6 runs (105 atoms): 2,243 to 2,755 s each on 4 vCPUs (AMD EPYC).", "r²SCAN relaxation of the glass in the DFT code, 6 runs (105 atoms): 144 to 437 s each on 16 vCPUs (AMD EPYC, Intel Xeon).", "levels of the glass in the DFT code, once with HSE06 and twice with dielectric-dependent PBE0, 6 runs (105 atoms): 324 to 544 s each on 16 vCPUs (AMD EPYC, Intel Xeon).", "melt and quench of the insulator on the channel with PET-MAD, 10 runs (282 atoms): 797 to 4,370 s each on 16 vCPUs (AMD EPYC, Intel Xeon).", "r²SCAN relaxation of the stack in the DFT code, 10 runs (372 atoms): 378 to 1,005 s each on 16 vCPUs (AMD EPYC, Intel Xeon)."]}